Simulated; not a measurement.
{"formula": "Ti4C3N", "space_group": "Pm-3m", "property": "orbital make-up of the electronic states", "method": {"name": "r²SCAN, with Löwdin's projections of the states", "program": "our DFT code", "known_error": "In our tests on 61 crystals, our DFT code and VASP agreed within 0.05 eV on a centre and 1 point on a share nine times in ten, but another choice of orbitals often changes a share by 10 to 60% of itself, and typically moves a centre by 0.1 eV, or by 0.3 for an early metal's d and 0.7 for a metal's p."}, "notes": ["Our DFT code projects the states on free atoms' orbitals, made orthogonal by Löwdin's method, and our own script averages over energy, so counts and shares are approximate.", "A shell's centre is the mean energy of the middle 80% of its filled states, over all its element's atoms, and its marks are the means around their 10% and 90% points. Its count includes its share of the bonds, so a formally empty shell has one too.", "What a shell has below the lowest energy that is counted, as in the 2s bands of N, O and F, is left out, so its count can be short.", "Energies are from the Fermi level, and states are counted down to −12 eV. A shell may have gaps between its marks, so its centre is a mean and needn't be a level. Weight in a distant band can pull a mark far out, and the centre too.", "Densities of states are of both spins, and are converged to about 5%, except beside narrow peaks and in dips. Those at the Fermi level are averaged over about 0.1 eV, so beside a steep edge they take in its tail.", "The rest of the states lies in shells that aren't named, such as most elements' outer s, or in no orbital, as between the atoms. Most metals' empty p shells aren't projected on, so their neighbours' counts and shares take in part of that weight."], "structure": {"cell": {"a": 4.301}, "sites": [["Ti", "1a", 0, 0, 0], ["Ti", "3c", 0, 0.5, 0.5], ["C", "3d", 0.5, 0, 0], ["N", "1b", 0.5, 0.5, 0.5]], "relaxed_in": "r²SCAN", "starting_structure": "a calculated one from the Alexandria database"}, "values": {"filled_shells": {"Ti 3d": {"electrons_per_atom": 2.6, "centre_eV": -3.66, "lower_mark_eV": -8.1, "upper_mark_eV": -1.4}, "C 2p": {"electrons_per_atom": 3.3, "centre_eV": -3.51, "lower_mark_eV": -5.4, "upper_mark_eV": -1.8}, "N 2p": {"electrons_per_atom": 4.2, "centre_eV": -4.92, "lower_mark_eV": -6.1, "upper_mark_eV": -3.0}}, "states_at_the_fermi_level_per_eV_per_atom": 0.21, "mean_states_per_eV_per_atom_in_ranges_from_the_fermi_level": {"−1.5 to 0 eV": 0.15, "−0.3 to 0 eV": 0.2, "0 to 0.3 eV": 0.26, "0 to 1.5 eV": 0.4}, "shares_at_the_fermi_level_percent": {"Ti 3d": 70, "C 2p": 23, "N 2p": 5, "the rest": 2}, "states_at_the_fermi_level_per_eV_per_atom_of_its_element": {"Ti 3d": 0.3, "C 2p": 0.13, "N 2p": 0.08}}, "ground_state": {"method": "r²SCAN", "program": "our DFT code", "energy_above_hull_meV_per_atom": 0, "magnetic_order": "none"}, "notes_on_the_results": {"notes": ["Within 1.5 eV of the Fermi level the density of states, per eV and atom and averaged over about 0.1 eV, is highest (0.63) at the upper end of that range. Within 1.5 eV of the Fermi level it is lowest (0.088) at −1.05 eV."]}, "run_times": {"this_property": ["Our DFT code, r²SCAN single point with density of states (8 atoms, 8×8×8 k-mesh, 15×15×15 k-mesh for the density of states): 10 s on 4 vCPUs (AMD EPYC)."]}}